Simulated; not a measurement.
{"formula": "BaAgBSe3", "space_group": "C2/m", "property": "lattice thermal conductivity", "of": {"temperature_K": 300}, "method": {"name": "harmonic phonons by finite displacements in r²SCAN+rVV10", "program": "Our DFT code for the forces and phonopy 4.13 for the interpolation, with our own scripts for the force constants and sums", "known_error": "In our tests of r²SCAN, 11 of 136 crystals with a measured structure had an imaginary mode, and in 7 crystals whose lowest mode was at 20i to 73i cm⁻¹, VASP's lay within 9 cm⁻¹ of it."}, "notes": ["Wavevectors q are in the reciprocal axes of the conventional cell.", "The remaining notes are on the crystal's structure and ground state.", "r²SCAN+rVV10 puts Cu's and Ag's filled d levels too high, so such a compound's gap is typically 0.6 to 1.1 eV too narrow, and can close."], "structure": {"cell": {"a": 11.781, "b": 6.911, "c": 8.331, "beta": 116.1}, "sites": [["Ag", "4g", 0, 0.2076, 0], ["Ba", "4i", 0.202, 0, 0.7254], ["B", "4i", 0.4607, 0, 0.2658], ["Se", "4i", 0.278, 0, 0.1627], ["Se", "8j", 0.0595, 0.2571, 0.3234]], "relaxed_in": "r²SCAN+rVV10", "starting_structure": "a calculated one from the Alexandria database"}, "values": {"conductivity_W_per_m_K": null}, "ground_state": {"method": "r²SCAN+rVV10", "program": "our DFT code", "energy_above_hull_meV_per_atom": 52, "magnetic_order": "none"}, "notes_on_the_results": {"notes": ["No conductivity was calculated, since the Boltzmann equation needs every phonon to be real.", "There are imaginary modes at 2 of the 6 wavevectors that were calculated. The lowest calculated mode is 12i cm⁻¹ at q = (0, 0, 1/2). It has 35% of its kinetic energy on Ag, 32% on Se and 31% on Ba. Ag moves furthest. So the crystal would probably distort at 0 K, unless zero-point motion prevents it. Heat can make such a structure stable, which harmonic phonons can't show."]}, "run_times": {"this_property": ["Our DFT code, r²SCAN+rVV10 single point (12 atoms, 96 k-points): 22 s on 4 vCPUs (AMD EPYC).", "Our DFT code, r²SCAN+rVV10 single point, 91 runs: from 8 s (12 atoms, 96 k-points) to 1.7 min (24 atoms, 48 k-points) on 16 vCPUs, summing to 41 min.", "Our DFT code, r²SCAN DFPT permittivity and Born charges with their ground state (12 atoms, 72 k-points, further k-points of its own for the field's response): 81 s on 16 vCPUs (AMD EPYC).", "phonopy, phonon spectrum and thermal properties from given force constants (12 atoms): 4 s on 4 vCPUs (AMD EPYC).", "phonopy, phonon density of states from given force constants (12 atoms): 2 s on 4 vCPUs (AMD EPYC).", "Together these used 11 vCPU-hours."]}}